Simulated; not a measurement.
{"formula": "Cs2LiY(BH4)6", "space_group": "Fm-3", "property": "spin–orbit splittings at the band edges", "method": {"name": "r²SCAN with spin–orbit coupling", "program": "dft", "known_error": "In our tests on 11 semiconductors with no atom heavier than tellurium, r²SCAN's split-off energies were typically 5% under the measured ones (in Carrier and Wei, arXiv:cond-mat/0403409), while its gaps are usually too narrow, and its spin splittings have had only one test against measurement (Sakano et al., arXiv:1205.3005)."}, "notes": ["The bands, and so the gap, were made self-consistent with spin–orbit coupling, with no atom moved.", "The crystal has an inversion, which with time reversal keeps every level twofold, so no band's spins are split.", "The remaining notes are on the crystal's structure and ground state.", "The gap in r²SCAN is typically 20 to 30% too narrow, by our tests."], "values": {"r²SCAN_gap_without_the_coupling_eV": 5.44, "r²SCAN_gap_with_the_coupling_eV": 5.42, "valence_top_at": "Γ", "conduction_bottom_at": "Γ", "valence_spin_splitting_meV": 0, "valence_spin_splitting_coefficient_α_eV_Å": 0, "conduction_split_off_energy_eV": 0.035, "conduction_spin_splitting_meV": 0, "conduction_spin_splitting_coefficient_α_eV_Å": 0}, "structure": {"cell": {"a": 11.099}, "sites": [["Cs", "8c", 0.25, 0.25, 0.25], ["Li", "4a", 0, 0, 0], ["Y", "4b", 0.5, 0.5, 0.5], ["B", "24e", 0.2507, 0, 0], ["H", "48h", 0, 0.0911, 0.1909], ["H", "48h", 0, 0.1851, 0.4092]], "relaxed_in": "r²SCAN", "starting_structure": "a calculated one from the Materials Cloud three-dimensional crystals database, as copied in the data set Massive Atomic Diversity"}, "ground_state": {"method": "r²SCAN", "program": "dft", "energy_above_hull_meV_per_atom": 0, "magnetic_order": "none"}, "notes_on_the_results": {"notes": ["Without the coupling, the valence edge at Γ is a threefold level. With it, the second pair of levels there lies under 1 meV lower than the first, and the third 23 meV lower. The closest fit to one threefold level has a split-off energy of 23 meV. That doesn't count as a value, since without the coupling another level lies only 214 meV beyond it, and may be among those pairs.", "Without the coupling, the conduction edge at Γ is a threefold level. With it, the edge there is fourfold, counting spins, and a twofold level lies 35 meV higher, which is the split-off energy."]}, "run_times": {"this_property": ["r²SCAN+SOC single point with band energies (34 atoms, 3×3×3 k-mesh, with a search for the band edges over many further k-points): 8 s on 16 vCPUs (AMD EPYC)."]}}